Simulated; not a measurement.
{"title": "Selective deposition: binding and first reactions of BuSH [butanethiol] on Cu(100), with half a layer of Cl in fourfold hollows (c(2×2))", "notation": "A star marks what is bound to the surface.", "series": [{"series": "Selective deposition: BuSH [butanethiol] on each surface", "what_changes": "the surface"}, {"series": "Selective deposition: each inhibitor on Cu(100), with half a layer of Cl in fourfold hollows (c(2×2))", "what_changes": "the inhibitor"}], "method": {"slab": "The slab was cut from the bulk crystal, with 4 atomic layers. The lowest 2 are held at the bulk's places. For this record DFT relaxed all but the 32 held atoms of the slab's 72 (Cu₆₄Cl₈), in a periodic cell of 10.07 by 10.07 Å at 90° (1.01 nm²) that is 27.5 Å high.", "dft": "Plane-wave PAW DFT, with a cutoff of 510 eV (around which the plane waves fade out), a 4×4 mesh of k-points shifted from Γ by 0.5 and 0.5 of a step, Gaussian smearing of 0.2 eV and a dipole correction. Each gas is one molecule in a box, at the same cutoff. Structures were converged on r²SCAN+rVV10's own forces, to 0.03 eV/Å unless a doubt says otherwise, by our optimiser, in which a learned potential only chooses the next point. Each energy is then a single point with a search for lower electronic states, magnetic ones included. The values in optB88-vdW, rev-vdW-DF2 and RPBE are such single points on r²SCAN+rVV10's structures, and not those methods' own minima or saddles. RPBE has no dispersion term, so can put a state that dispersion binds, as it does a large adsorbed molecule, far too high.", "search_for_poses": "Poses of the whole molecule were proposed by the learned potential PET-MAD-S 1.6.0 and another learned potential, from 240 starts and by brief heating. DFT relaxed 6 of the lowest. The bound state is the lowest that stayed whole, of those and of the reactions' own starts, and a lower one may exist.", "search_for_reactions": "The sorts of reaction were chosen by rule, from the molecule's groups and the face's sites. Each was searched with the potential PET-MAD (PET-MAD-S 1.6, learned from r²SCAN without spin), with D3(BJ) added, from many docked starts at a few sites of each kind and from the lowest poses, by climbing from half-made bonds and by driving them. DFT followed the likeliest paths of the likeliest sorts, going by their tops and by how firmly their products are held. A product is its own path's, and a lower one may lie at another site. A saddle has a negative curvature in DFT, and was followed down on both sides. No barrier was searched for between the gas, the bound state and a path's own start. A lower path, or another reaction altogether, may exist.", "warnings": "The optimiser's points go through the program's interface for dynamics, which can warn of a trajectory's energy whenever the search jumps to an unrelated structure. A real change of electronic state at a given structure shows against its single point, and is then listed as a doubt.", "states": "All of these are r²SCAN+rVV10's, unless a key names another method. An atom's number is its place in the cell, and a bonded neighbour is any atom within about 1.3 times the sum of the covalent radii, which at a saddle can be a mere contact. Energies count from the surface before the step, with any arriving gas far away. An imaginary wavenumber is from DFT's curvature along a direction that the optimiser's model gave, so its size is a lower limit. Where a molecule has no bound empty level, its LUMO is a state of its box. The dipole is the whole cell's, and is positive where its positive end is on top. Lists of vibrations hold the other atoms still, and so can give a smaller imaginary one. Positions are those of the molecule and the atoms that hold it, with the vacuum along +z."}, "known_errors": ["This method's transition states missed our check against measurements: r²SCAN+rVV10 put 18 of 19, mostly of small molecules on silicon and metals, lower against the gas than experiments do, and was off by 0.38 eV on average (76% of their mean size, or 3.7 decades in a rate at 250 °C), and rev-vdW-DF2 by 0.30 eV (59%). A second check judged r²SCAN+rVV10's mean errors by pass marks that we fixed beforehand. Its measurements are mostly of small molecules, and its desorptions mostly of weakly bound ones, near 200 K. The 55 free-energy barriers to desorption from metals were 22% off, mostly too high, which passes, but is no better than guessing one value for all (rev-vdW-DF2 was 30% off, mostly too low, and misses). Without Au and Ag r²SCAN+rVV10's error is 32%, which would miss. The 31 on bare oxides and graphite were 18% off, which passes (rev-vdW-DF2 was 29% off, and misses). The 20 prefactors of desorption were 1.5 decades off, mostly too high, which only just passes, but is no better than guessing one value for all. The 16 free-energy barriers to a first reaction on metals were 26% off, mostly too low, which misses (rev-vdW-DF2 was 26% off, mostly too low, and misses). The 14 free-energy barriers to a layer's decomposition on metals were 51% off, mostly too high, which misses, and is no better than guessing one value for all (rev-vdW-DF2 was 50% off, and misses). The worst was four times too high, in a perfect layer that left its fragments no free site, and 3 more layers gave no value. The 10 chances that a precursor reacts at a collision were 4.2 decades off, too high in 8, which misses, and is no better than guessing one value for all (rev-vdW-DF2 was 4.0 decades off, too high in 8, and misses). About half of those references are our estimates from the dose that saturates a face, whereas the calculation is for its best site. The 12 chances that H₂ or CH₄ reacts at a collision with a metal were 1.6 decades off, too high in 12, which passes (rev-vdW-DF2 was 1.0 decades off, too high in 10, and passes). The 43 full layers' densities were 27% off, which misses. On metals the outcome was right for 42 of 43 molecules that react on heating, and 18 of 27 that leave whole, which misses. Another 5 of its slowest cases hadn't ended. No rate was checked for a precursor of Mo, Ru or Hf, on a native oxide, or for any precursor on a layer.", "In r²SCAN+rVV10, 39 bound states moved by 0.02 eV on average (1% of the binding), and by 0.2 eV at most. The tops of 34 fastest reactions moved by 0.11 eV (11% of the barrier): four were lower by 0.1 to 0.5 eV, and three were higher, the worst by 0.8 and 1.2 eV. Once a slower reaction's top fell by 0.5 eV, which made it the fastest. Both searches share their potentials and their rules for sites, so they can miss the same path.", "Outside the rates, energies are electronic ones, extrapolated to no smearing, with no zero-point, thermal or entropy terms and no spin–orbit coupling. They hold for this slab and coverage, and the slab's size wasn't varied for this case.", "The face is one ideal slab, without steps, defects or impurities other than any that its description names, and it carries one such molecule in each cell.", "These are calculated steps on ideal slabs, and no forecast of whether or where a film grows, even where the methods agree. A rule that we built on such steps called 22 of 50 published cases of selective deposition rightly (44%), where always saying “no selectivity” gets 25."], "binding": {"value": {"quantity": "adsorption energy, which is negative where it binds. With its sign turned it's the barrier to desorption, if none lies in the way of adsorption", "eV": {"r²SCAN+rVV10": -0.43, "optB88-vdW": -0.54, "rev-vdW-DF2": -0.39, "RPBE": 0.29}, "agreement": "The slab's 3 methods with dispersion agree on the sign, and span 0.15 eV, or 35% of r²SCAN+rVV10's value. RPBE, without dispersion, has the opposite sign to r²SCAN+rVV10."}, "relaxed_poses_above_the_lowest_in_r²SCAN+rVV10_eV": "0.00, 0.01, 0.01, 0.01, 0.03, 0.04. These are the relaxations' own energies, before any search for a lower magnetic state.", "held_by": "no bond or hydrogen bond, going by distances", "shortest_distances_Å": {"its S to the face's Cl": 3.59}, "states": {"the surface alone": {"bonded_neighbours_Å": {"Cl69": "Cu57 2.43, Cu62 2.43, Cu61 2.43, Cu58 2.43"}, "bader_charges_e": {"Cl69": -0.54}, "work_function_eV": 5.36, "dipole_e_Å": -0.42}, "the free molecule": {"bonded_neighbours_Å": {"S77": "H87 1.34, C76 1.82", "H85": "C76 1.09"}, "bader_charges_e": {"S77": 0.0, "H85": 0.01}, "homo_lumo_gap_eV": {"r²SCAN+rVV10": 5.37}}, "the bound molecule": {"bonded_neighbours_Å": {"Cl69": "Cu62 2.41, Cu61 2.42, Cu58 2.43, Cu57 2.43", "S77": "H87 1.34, C76 1.82", "H85": "C76 1.09"}, "bader_charges_e": {"Cl69": -0.54, "S77": 0.01, "H85": 0.02, "sum over the atoms from the gas": 0.02}, "work_function_eV": 5.01, "dipole_e_Å": -0.22}}, "vibrations": {"method": "r²SCAN+rVV10, harmonic, with imaginary wavenumbers written as negative", "moving_atoms": "C4H10S", "zero_point_energy_less_the_reactants_eV": 0.01, "wavenumbers_per_cm": [3097, 3089, 3083, 3048, 3032, 3023, 3017, 3002, 2992, 2666, 1499, 1490, 1485, 1472, 1460, 1399, 1373, 1326, 1323, 1304, 1249, 1229, 1131, 1105, 1063, 1025, 953, 902, 854, 761, 730, 705, 392, 333, 246, 221, 159, 143, 119, 102, 59, 54, 36, 20, 13]}, "positions_Å": "Cu57 10.07 5.04 11.36; Cu58 10.07 7.55 11.36; Cu61 12.59 5.03 11.36; Cu62 12.59 7.55 11.36; Cl69 11.34 6.30 13.00; C73 12.92 2.60 16.39; C74 12.52 4.05 16.56; C75 11.10 4.33 16.09; C76 10.66 5.75 16.39; S77 9.02 6.20 15.74; H78 12.28 1.94 16.99; H79 12.83 2.28 15.35; H80 13.96 2.43 16.70; H81 13.21 4.70 15.99; H82 12.62 4.35 17.61; H83 11.02 4.14 15.01; H84 10.41 3.63 16.58; H85 11.34 6.47 15.92; H86 10.68 5.95 17.46; H87 8.33 5.23 16.36"}, "reactions": [{"sort": "condensation of its S–H with the face's Cl", "equation": "Cl* + BuSH → SBu* + HCl", "reacting_bonds": {"where_the_path's_search_began": "in place of a Cl atom bonded to four Cu", "bonds_to_form": ["H87–Cl69", "S77–Cu57"], "bonds_to_break": ["H87–S77"], "bonds_free_to_break_or_stay": ["Cl69–Cu57", "Cl69–Cu58", "Cl69–Cu61", "Cl69–Cu62"]}, "outcome": "One saddle was found on the path. DFT relaxed another start at this site to a minimum with the by-product still adsorbed, and that gives the products on the surface. No way to it was joined. The by-product was then taken away and the rest relaxed by DFT, with no saddle for its leaving searched for.", "values": [{"quantity": "barrier, from the bound molecule to the highest saddle", "eV": {"r²SCAN+rVV10": 1.27, "optB88-vdW": 1.19, "rev-vdW-DF2": 1.16, "RPBE": 1.7}, "agreement": "The slab's 3 methods with dispersion span 0.11 eV, or 9% of r²SCAN+rVV10's value."}, {"quantity": "energy of the highest saddle, from the reactants apart", "eV": {"r²SCAN+rVV10": 0.85, "optB88-vdW": 0.66, "rev-vdW-DF2": 0.77, "RPBE": 1.98}, "agreement": "The slab's 3 methods with dispersion agree on the sign, and span 0.19 eV, or 22% of r²SCAN+rVV10's value. RPBE, without dispersion, has the same sign as r²SCAN+rVV10."}, {"quantity": "reaction energy with all the products on the surface, from the reactants apart", "eV": {"r²SCAN+rVV10": -0.71, "optB88-vdW": -0.74, "rev-vdW-DF2": -0.66, "RPBE": 0.21}, "agreement": "The slab's 3 methods with dispersion agree on the sign, and span 0.08 eV, or 11% of r²SCAN+rVV10's value. RPBE, without dispersion, has the opposite sign to r²SCAN+rVV10."}, {"quantity": "reaction energy with the by-product in the gas, from the reactants apart", "eV": {"r²SCAN+rVV10": -0.5, "optB88-vdW": -0.48, "rev-vdW-DF2": -0.46, "RPBE": 0.2}, "agreement": "The slab's 3 methods with dispersion agree on the sign, and span 0.04 eV, or 8% of r²SCAN+rVV10's value. RPBE, without dispersion, has the opposite sign to r²SCAN+rVV10."}, {"quantity": "desorption energy of the by-product, which includes the surface's relaxation afterwards, with no barrier searched for", "eV": {"r²SCAN+rVV10": 0.21, "optB88-vdW": 0.25, "rev-vdW-DF2": 0.2, "RPBE": 0.0}, "agreement": "The slab's 3 methods with dispersion agree on the sign, and span 0.05 eV, or 24% of r²SCAN+rVV10's value."}], "states": [{"state": "the path's start", "is": "a minimum", "energy_eV": 0.16, "lengths_Å": {"H87–Cl69": 3.01, "S77–Cu57": 2.31, "H87–S77": 1.35, "Cl69–Cu57": 3.93, "Cl69–Cu58": 2.21, "Cl69–Cu61": 4.64, "Cl69–Cu62": 3.36}, "bonded_neighbours_Å": {"Cu57": "S77 2.31, 8 Cu at 2.46 to 2.63", "Cu58": "Cl69 2.21, 8 Cu at 2.44 to 2.56", "Cu61": "Cl72 2.21, 8 Cu at 2.39 to 2.56", "Cu62": "Cl71 2.20, 8 Cu at 2.44 to 2.54", "Cl69": "Cu58 2.21, Cu59 2.36", "S77": "H87 1.35, C76 1.83, Cu57 2.31", "H87": "S77 1.35"}, "bader_charges_e": {"Cu57": 0.15, "Cu58": 0.2, "Cu61": 0.19, "Cu62": 0.2, "Cl69": -0.56, "S77": -0.01, "H87": 0.04, "sum over the atoms from the gas": 0.2}, "work_function_eV": 4.98, "dipole_e_Å": -0.21, "other_bonds_since_the_reactants": "Cu50–Cl67, Cu55–Cl68 and Cu59–Cl69 formed, and Cu50–Cl65, Cu51–Cl71, Cu52–Cl72, Cu53–Cl68, Cu54–Cl65, Cu55–Cl66, Cu56–Cl66, Cu57–Cl68 and 3 more parted"}, {"state": "the saddle", "is": "a saddle", "energy_eV": 0.85, "lengths_Å": {"H87–Cl69": 1.41, "S77–Cu57": 2.21, "H87–S77": 1.8, "Cl69–Cu57": 3.78, "Cl69–Cu58": 3.25, "Cl69–Cu61": 3.38, "Cl69–Cu62": 2.65}, "angles_deg": {"S77–H87–Cl69": 175, "Cu57–Cl69–H87": 39, "Cu58–Cl69–H87": 77, "Cu61–Cl69–H87": 58, "Cu62–Cl69–H87": 98, "H87–S77–Cu57": 89, "Cl69–Cu57–S77": 58}, "imaginary_wavenumber_per_cm": 44, "bonded_neighbours_Å": {"Cu57": "S77 2.21, 8 Cu at 2.43 to 2.56", "Cu58": "Cl67 2.26, 8 Cu at 2.46 to 2.58", "Cu61": "Cl72 2.25, 8 Cu at 2.42 to 2.56", "Cu62": "Cl71 2.44, Cl69 2.65, 8 Cu at 2.46 to 2.67", "Cl69": "H87 1.41, Cu62 2.65", "S77": "C76 1.84, Cu57 2.21, Cu60 2.43", "H87": "Cl69 1.41"}, "bader_charges_e": {"Cu57": 0.13, "Cu58": 0.21, "Cu61": 0.2, "Cu62": 0.26, "Cl69": -0.45, "S77": -0.4, "H87": 0.35}, "work_function_eV": 5.11, "dipole_e_Å": -0.28, "other_bonds_since_the_reactants": "Cu55–Cl68, Cu59–Cl68 and Cu60–S77 formed, and Cu53–Cl68, Cu55–Cl66, Cu56–Cl66, Cu57–Cl68 and Cu60–Cl70 parted"}, {"state": "the path's end", "is": "a minimum", "energy_eV": 0.03, "lengths_Å": {"H87–Cl69": 1.29, "S77–Cu57": 2.2, "H87–S77": 5.3, "Cl69–Cu57": 5.85, "Cl69–Cu58": 5.01, "Cl69–Cu61": 5.5, "Cl69–Cu62": 4.84}, "bonded_neighbours_Å": {"Cu57": "S77 2.20, 8 Cu at 2.43 to 2.57", "Cu58": "Cl67 2.21, 8 Cu at 2.43 to 2.54", "Cu61": "S77 2.28, Cl71 2.45, 8 Cu at 2.51 to 2.64", "Cu62": "Cl71 2.24, 8 Cu at 2.44 to 2.54", "Cl69": "H87 1.29", "S77": "C76 1.86, Cu57 2.20, Cu61 2.28, Cu60 2.29, Cu64 2.40", "H87": "Cl69 1.29"}, "bader_charges_e": {"Cu57": 0.15, "Cu58": 0.17, "Cu61": 0.29, "Cu62": 0.19, "Cl69": -0.34, "S77": -0.48, "H87": 0.32}, "work_function_eV": 5.37, "dipole_e_Å": -0.43, "other_bonds_since_the_reactants": "Cu50–Cl66, Cu55–Cl68, Cu60–S77, Cu61–Cl71, Cu61–S77 and Cu64–S77 formed, and Cu50–Cl65, Cu51–Cl71, Cu52–Cl66, Cu53–Cl68, Cu55–Cl67, Cu56–Cl66, Cu57–Cl68, Cu60–Cl70 and 3 more parted"}, {"state": "the leaving gas", "is": "a molecule of HCl", "lengths_Å": {"H87–Cl69": 1.28}, "bonded_neighbours_Å": {"Cl69": "H87 1.28", "H87": "Cl69 1.28"}, "bader_charges_e": {"Cl69": -0.29, "H87": 0.29}, "homo_lumo_gap_eV": {"r²SCAN+rVV10": 7.77}}, {"state": "the products together on the surface", "bonded_neighbours_Å": {"Cu57": "S77 2.26, Cl68 2.45, 8 Cu at 2.50 to 2.56", "Cu58": "S77 2.29, Cl67 2.45, 8 Cu at 2.50 to 2.58", "Cu61": "S77 2.26, Cl72 2.46, 8 Cu at 2.50 to 2.56", "Cu62": "S77 2.28, Cl71 2.45, 8 Cu at 2.50 to 2.57", "Cl69": "H87 1.29", "S77": "C76 1.85, Cu61 2.26, Cu57 2.26, Cu62 2.28, Cu58 2.29", "H87": "Cl69 1.29"}, "bader_charges_e": {"Cu57": 0.25, "Cu58": 0.25, "Cu61": 0.25, "Cu62": 0.25, "Cl69": -0.33, "S77": -0.49, "H87": 0.31}, "work_function_eV": 5.03, "dipole_e_Å": -0.24}, {"state": "the product without its by-product", "bonded_neighbours_Å": {"Cu57": "S77 2.26, Cl68 2.45, 8 Cu at 2.50 to 2.56", "Cu58": "S77 2.29, Cl67 2.46, 8 Cu at 2.50 to 2.58", "Cu61": "S77 2.25, Cl72 2.46, 8 Cu at 2.50 to 2.57", "Cu62": "S77 2.28, Cl71 2.45, 8 Cu at 2.50 to 2.57", "S77": "C76 1.85, Cu61 2.25, Cu57 2.26, Cu62 2.28, Cu58 2.29"}, "bader_charges_e": {"Cu57": 0.25, "Cu58": 0.25, "Cu61": 0.25, "Cu62": 0.25, "S77": -0.49}, "work_function_eV": 4.64, "dipole_e_Å": -0.02}], "vibrations_at_its_top": {"method": "r²SCAN+rVV10, harmonic, with imaginary wavenumbers written as negative", "moving_atoms": "C4H10Cl3CuS", "zero_point_energy_less_the_reactants_eV": -0.02, "wavenumbers_per_cm": [3105, 3100, 3086, 3051, 3037, 3023, 3017, 3006, 2991, 1501, 1495, 1483, 1463, 1444, 1403, 1387, 1362, 1333, 1321, 1283, 1236, 1211, 1106, 1078, 1062, 1007, 927, 872, 846, 809, 749, 681, 635, 481, 332, 294, 264, 255, 251, 243, 214, 198, 170, 169, 144, 139, 126, 118, 116, 101, 95, 92, 84, 78, 39, 23, -26]}, "positions_Å": {"the saddle": "Cu57 -0.09 5.11 11.30; Cu58 0.06 7.58 11.35; Cu60 -0.05 2.65 11.49; Cu61 2.43 5.04 11.28; Cu62 2.52 7.49 11.52; Cl69 1.81 6.94 14.01; C73 0.04 2.33 17.51; C74 -0.44 2.63 16.10; C75 -0.71 4.12 15.89; C76 -1.17 4.48 14.49; S77 0.22 4.25 13.30; H78 0.98 2.85 17.72; H79 -0.69 2.65 18.26; H80 0.22 1.26 17.65; H81 -1.36 2.08 15.89; H82 0.30 2.29 15.37; H83 -1.49 4.45 16.58; H84 0.19 4.70 16.14; H85 -1.45 5.53 14.42; H86 -2.01 3.87 14.16; H87 1.13 5.73 13.77", "the product without its by-product": "Cu57 -0.02 5.01 11.38; Cu58 -0.03 7.57 11.40; Cu61 2.54 5.01 11.37; Cu62 2.55 7.57 11.39; C73 0.33 9.22 16.29; C74 1.14 8.27 15.43; C75 0.57 6.86 15.40; C76 1.38 5.89 14.56; S77 1.27 6.26 12.75; H78 -0.70 9.28 15.94; H79 0.30 8.87 17.33; H80 0.75 10.22 16.28; H81 2.18 8.23 15.78; H82 1.19 8.66 14.40; H83 0.56 6.45 16.42; H84 -0.47 6.87 15.06; H85 1.03 4.86 14.64; H86 2.45 5.93 14.79"}}, {"sort": "scission of its S–H bond on the face's metal atoms", "equation": "BuSH → SBu* + H*, by S–H scission, on the face's metal atoms", "reacting_bonds": {"where_the_path's_search_began": "with the molecule's H brought to a Cu atom bonded to two Cl and eight Cu, and its S to a Cu atom bonded to two Cl and eight Cu", "bonds_to_break": ["S77–H87"], "pairs_that_the_search_drew_together": ["H87–Cu53", "S77–Cu54"]}, "outcome": "One saddle was found on the path.", "doubts": ["Some of these results are doubtful; see the notes after them."], "values": [{"quantity": "barrier, from the bound molecule to the highest saddle", "eV": {"r²SCAN+rVV10": 1.58, "optB88-vdW": 1.6, "rev-vdW-DF2": 1.55, "RPBE": 2.25}, "agreement": "The slab's 3 methods with dispersion span 0.05 eV, or 3% of r²SCAN+rVV10's value."}, {"quantity": "energy of the highest saddle, from the reactants apart", "eV": {"r²SCAN+rVV10": 1.15, "optB88-vdW": 1.06, "rev-vdW-DF2": 1.16, "RPBE": 2.54}, "agreement": "The slab's 3 methods with dispersion agree on the sign, and span 0.10 eV, or 9% of r²SCAN+rVV10's value. RPBE, without dispersion, has the same sign as r²SCAN+rVV10."}, {"quantity": "reaction energy with all the products on the surface, from the reactants apart", "eV": {"r²SCAN+rVV10": 0.56, "optB88-vdW": 0.63, "rev-vdW-DF2": 0.71, "RPBE": 2.19}, "agreement": "The slab's 3 methods with dispersion agree on the sign, and span 0.15 eV, or 27% of r²SCAN+rVV10's value. RPBE, without dispersion, has the same sign as r²SCAN+rVV10."}], "states": [{"state": "the saddle", "is": "a saddle", "energy_eV": 1.15, "lengths_Å": {"S77–H87": 1.76, "H87–Cu53": 1.81, "S77–Cu54": 2.25}, "imaginary_wavenumber_per_cm": 641, "bonded_neighbours_Å": {"Cu53": "H87 1.81, Cl68 2.24, 8 Cu at 2.46 to 2.56", "Cu54": "H87 1.62, S77 2.25, 8 Cu at 2.46 to 2.64", "S77": "C76 1.85, Cu54 2.25, Cu50 2.36", "H87": "Cu54 1.62, Cu53 1.81"}, "bader_charges_e": {"Cu53": 0.22, "Cu54": 0.21, "S77": -0.26, "H87": -0.04, "sum over the atoms from the gas": -0.11}, "work_function_eV": 5.16, "dipole_e_Å": -0.31, "other_bonds_since_the_reactants": "Cu50–S77, Cu57–Cl70, Cu60–Cl67, Cu61–Cl65, Cu61–Cl70, Cu62–Cl65 and Cu64–Cl71 formed, and Cu49–Cl65, Cu50–Cl71, Cu53–Cl65, Cu54–Cl65, Cu54–Cl67, Cu55–Cl67, Cu58–Cl67, Cu59–Cl70 and 6 more parted"}, {"state": "the path's end", "is": "a minimum", "energy_eV": 0.56, "lengths_Å": {"S77–H87": 2.77, "H87–Cu53": 1.7, "S77–Cu54": 2.24}, "bonded_neighbours_Å": {"Cu53": "H87 1.70, Cl68 2.22, 8 Cu at 2.46 to 2.51", "Cu54": "S77 2.24, 8 Cu at 2.46 to 2.57", "S77": "C76 1.85, Cu54 2.24, Cu50 2.32", "H87": "Cu53 1.70, Cu49 1.71, Cu38 1.83"}, "bader_charges_e": {"Cu53": 0.26, "Cu54": 0.24, "S77": -0.39, "H87": -0.26, "sum over the atoms from the gas": -0.5}, "work_function_eV": 5.4, "dipole_e_Å": -0.44, "other_bonds_since_the_reactants": "Cu38–H87, Cu49–H87, Cu50–S77, Cu57–Cl70, Cu60–Cl67, Cu61–Cl65, Cu61–Cl70, Cu62–Cl65 and 1 more formed, and Cu49–Cl65, Cu50–Cl71, Cu53–Cl65, Cu54–Cl65, Cu54–Cl67, Cu58–Cl67, Cu59–Cl70, Cu60–Cl68 and 6 more parted"}], "notes_on_the_results": {"doubts": ["By the path's start, Cu61–Cl70 and Cu64–Cl71 formed, and Cu62–Cl71 and Cu63–Cl70 parted too. The energies include that."]}}], "other_sorts_that_were_searched": [{"sort": "scission of one of its C–H bonds on the face's metal atoms", "equation": "BuSH → C₄H₉S* + H*, by C–H scission, on the face's metal atoms", "outcome": "The potential ranked it behind those above, so DFT didn't follow it."}, {"sort": "scission of one of its C–H bonds at the face's Cl", "equation": "BuSH → C₄H₉S* + H*, by C–H scission, with the H going to the face's Cl", "outcome": "The potential ranked it behind those above, so DFT didn't follow it."}, {"sort": "scission of its C–S bond", "equation": "BuSH → SH* + C₄H₉*", "outcome": "The potential ranked it behind those above, so DFT didn't follow it."}], "rates": {"about": "Rates are by transition-state theory, from each named method's energies on r²SCAN+rVV10's structures, with a value for each temperature. The spread is the range of the methods' logarithms. rev-vdW-DF2 and optB88-vdW are close kin, so their agreement shows little. Gases are ideal, with their translation, rigid rotation, symmetry number and spin. Calculated vibrations are r²SCAN+rVV10's harmonic ones, of the whole molecule and of the surface's light atoms that it engages. A small imaginary one counts as real, and any under 50 cm⁻¹ is raised to that. Estimated vibrations come from a rule of ours, which turns a gas's rigid motions into soft vibrations and is fitted to calculated ones, so their prefactors are only typical ones. On 919 calculated states, most of them outside that fit, it misses the free energy's thermal part by 12% on average (about 13-fold in a rate at 280 °C), and by far more with bulky ligands, so it's shifted to match a like calculated state where there is one. Every site is taken to cover 0.2 nm², to match the calculated one, to ignore its neighbours and to trap each molecule that strikes it while it's empty. Desorption follows from that by detailed balance. “At once” marks a constant over kT/h, about 10¹³ s⁻¹, where this theory fails and no spread is given. A reaction's rate is how fast an unreacted site is converted for good, if that were its only reaction. A product can fall back until its by-product leaves, or until a further step uses it up, which is assumed to take a second. Only the time that a site spends unreacted is counted, so a rate can exceed that step's. An H atom that splits off an arriving molecule on a metal is assumed not to return. The rate includes the wait for a molecule, so it can't exceed the collisions, and methods that all reach that limit may still differ on the barrier. Tunnelling, other conformers and a weakly bound molecule's free gliding are left out, so the spread isn't the whole error. These are single steps on an ideal face, and not rates of growth.", "celsius": [150, 250, 350, 450], "gas_pressure_Pa": 10, "log10_collisions_with_a_site_per_second": [4.4, 4.4, 4.3, 4.3], "the_whole_molecule": {"vibrations": "calculated", "entropy_of_adsorption_J_per_mol_K_at_250_C_and_1_bar": -158, "desorption": {"log10_rate_constant_per_second": {"r²SCAN+rVV10": [12.6, "at once", "at once", "at once"], "rev-vdW-DF2": ["at once", "at once", "at once", "at once"], "optB88-vdW": [11.3, 12.3, 12.9, "at once"]}}, "log10_share_of_sites_taken_if_it_did_not_react": {"r²SCAN+rVV10": [-8.2, -9.0, -9.5, -9.9], "rev-vdW-DF2": [-8.6, -9.4, -9.8, -10.1], "optB88-vdW": [-6.9, -7.9, -8.6, -9.1], "spread": [1.7, 1.5, 1.2, 1.0]}}, "reactions": [{"equation": "Cl* + BuSH → SBu* + HCl", "vibrations": "calculated", "over_its_transition_state_from_the_bound_molecule": {"log10_prefactor_per_second_at_250_C": 11.0, "arrhenius_activation_energy_eV_at_250_C": {"r²SCAN+rVV10": 1.21, "rev-vdW-DF2": 1.09, "optB88-vdW": 1.13}, "log10_rate_constant_per_second": {"r²SCAN+rVV10": [-3.4, -0.6, 1.2, 2.6], "rev-vdW-DF2": [-2.0, 0.5, 2.2, 3.4], "optB88-vdW": [-2.4, 0.1, 1.9, 3.1], "spread": [1.4, 1.1, 1.0, 0.8]}}, "log10_reverse_rate_constant_per_second": {"r²SCAN+rVV10": [-7.0, -3.5, -1.2, 0.5], "rev-vdW-DF2": [-5.5, -2.3, -0.2, 1.3], "optB88-vdW": [-5.1, -2.0, 0.1, 1.6], "spread": [1.9, 1.5, 1.3, 1.1]}, "desorption_of_its_by_product": {"log10_prefactor_per_second_at_250_C": 13.8, "arrhenius_activation_energy_eV_at_250_C": {"r²SCAN+rVV10": 0.13, "rev-vdW-DF2": 0.12, "optB88-vdW": 0.17}, "log10_rate_constant_per_second": {"r²SCAN+rVV10": [12.3, 12.6, 12.8, 12.9], "rev-vdW-DF2": [12.4, 12.7, 12.8, 12.9], "optB88-vdW": [11.8, 12.2, 12.4, 12.6], "spread": [0.6, 0.5, 0.4, 0.3]}}, "log10_chance_that_a_colliding_molecule_reacts_before_it_leaves": {"r²SCAN+rVV10": [-16.0, -14.0, -12.6, -11.6], "rev-vdW-DF2": [-15.1, -13.3, -12.0, -11.1], "optB88-vdW": [-13.7, -12.2, -11.1, -10.3], "spread": [2.3, 1.8, 1.5, 1.3]}, "log10_rate_per_site_per_second_if_it_were_the_only_reaction": {"r²SCAN+rVV10": [-11.5, -9.6, -8.3, -7.3], "rev-vdW-DF2": [-10.7, -8.9, -7.7, -6.7], "optB88-vdW": [-9.3, -7.8, -6.7, -5.9], "spread": [2.2, 1.8, 1.6, 1.4]}}, {"equation": "BuSH → SBu* + H*, by S–H scission, on the face's metal atoms", "note": "By r²SCAN+rVV10 at 150 °C its H could return within a second, so its rate holds only if that H is carried off.", "vibrations": "calculated and estimated", "over_its_transition_state_from_the_bound_molecule": {"log10_prefactor_per_second_at_250_C": 11.0, "log10_rate_constant_per_second": {"r²SCAN+rVV10": [-7.0, -3.6, -1.2, 0.5], "rev-vdW-DF2": [-6.7, -3.3, -1.0, 0.7], "optB88-vdW": [-7.2, -3.7, -1.4, 0.3], "spread": [0.5, 0.4, 0.4, 0.4]}}, "log10_rate_per_site_per_second_if_it_were_the_only_reaction": {"r²SCAN+rVV10": [-15.2, -12.6, -10.7, -9.4], "rev-vdW-DF2": [-15.3, -12.6, -10.8, -9.5], "optB88-vdW": [-14.1, -11.6, -10.0, -8.7], "spread": [1.2, 1.0, 0.8, 0.8]}}]}, "run_times": ["placing of the adsorbate's starts, by geometry alone: 5 s on 4 vCPUs (AMD EPYC).", "relaxations with a learned potential, and not DFT, 2 runs (87 atoms): 2 to 49 s each on one shared H100.", "anneals by molecular dynamics, and relaxations with a learned potential, and not DFT, 3 runs (85 to 87 atoms): 37 to 59 s each on one shared H100.", "search for poses with the learned potential PET-MAD-S 1.6.0 and D3 (87 atoms): 1,253 s on 16 vCPUs (AMD EPYC).", "r²SCAN+rVV10 relaxation, with the learned potential PET-MAD choosing the steps, 16 runs (72 to 87 atoms): 106 to 1,827 s each on 16 vCPUs (AMD EPYC, Intel Xeon).", "r²SCAN+rVV10 single point, with a search for lower electronic states, 17 runs (72 to 87 atoms): 585 to 2,262 s each on 16 vCPUs (AMD EPYC, Intel Xeon).", "r²SCAN+rVV10 relaxation of a molecule in the DFT code, with the learned potential PET-MAD choosing the steps, 2 runs (2 to 15 atoms): 13 to 24 s each on 8 vCPUs (AMD EPYC).", "r²SCAN+rVV10 single point of a molecule in the DFT code, with a search for lower electronic states, 2 runs (2 to 15 atoms): 36 to 61 s each on 8 vCPUs (AMD EPYC, Intel Xeon).", "search for the step's paths with the learned potential PET-MAD and D3(BJ), 5 runs (87 atoms): 2,594 to 3,693 s each on 16 vCPUs (AMD EPYC, Intel Xeon).", "r²SCAN+rVV10 search for saddles and their ends in the DFT code, with the learned potential PET-MAD choosing the steps, 2 runs (87 atoms): 4,022 to 4,198 s each on 32 vCPUs (Intel Xeon).", "rev-vdW-DF2 single point, with a search for lower electronic states, 5 runs (72 to 87 atoms): 390 to 665 s each on 16 vCPUs (AMD EPYC, Intel Xeon).", "optB88-vdW single point, with a search for lower electronic states, 5 runs (72 to 87 atoms): 421 to 1,465 s each on 16 vCPUs (AMD EPYC, Intel Xeon).", "RPBE single point, with a search for lower electronic states, 5 runs (72 to 87 atoms): 385 to 1,256 s each on 16 vCPUs (AMD EPYC, Intel Xeon).", "rev-vdW-DF2 single point of a molecule in the DFT code, with a search for lower electronic states, 2 runs (2 to 15 atoms): 18 to 31 s each on 8 vCPUs (AMD EPYC, Intel Xeon).", "optB88-vdW single point of a molecule in the DFT code, with a search for lower electronic states, 2 runs (2 to 15 atoms): 19 to 32 s each on 8 vCPUs (AMD EPYC, Intel Xeon).", "RPBE single point of a molecule in the DFT code, with a search for lower electronic states, 2 runs (2 to 15 atoms): 11 to 17 s each on 8 vCPUs (AMD EPYC, Intel Xeon).", "rev-vdW-DF2 single points on 4 structures in the DFT code, with a search for lower electronic states (87 atoms): 1,506 s on 16 vCPUs (AMD EPYC).", "optB88-vdW single points on 4 structures in the DFT code, with a search for lower electronic states (87 atoms): 3,066 s on 16 vCPUs (Intel Xeon).", "RPBE single points on 4 structures in the DFT code, with a search for lower electronic states (87 atoms): 4,728 s on 16 vCPUs (Intel Xeon).", "rev-vdW-DF2 single points on 3 structures in the DFT code, with a search for lower electronic states (87 atoms): 1,769 s on 16 vCPUs (Intel Xeon).", "optB88-vdW single points on 3 structures in the DFT code, with a search for lower electronic states (87 atoms): 1,484 s on 16 vCPUs (AMD EPYC).", "RPBE single points on 3 structures in the DFT code, with a search for lower electronic states (87 atoms): 1,168 s on 16 vCPUs (AMD EPYC).", "r²SCAN+rVV10 force constants by finite differences in the DFT code, 12 runs (72 to 87 atoms): 421 to 16,296 s each on 16 vCPUs (AMD EPYC, Intel Xeon).", "r²SCAN+rVV10 force constants by finite differences in the DFT code, 2 runs (2 to 15 atoms): 54 to 335 s each on 8 vCPUs (AMD EPYC, Intel Xeon)."]}